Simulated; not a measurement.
{"formula": "Zr2AuZn3", "space_group": "Fmmm", "property": "magnetic ground state among collinear orders", "method": {"name": "r²SCAN", "program": "dft", "known_error": "On metals with no moment on V to Ni or in an f shell in our tests, it told rightly whether a magnet has a net moment or is an antiferromagnet in 4 of 7, gave moments to 7 of 18 that have no magnetic order, and made weak magnets' moments several times too large. Its competing phases and elements may have used any of our builds. Put on one zero, their energies agreed within 0.13 meV per atom in nine of ten, but about one magnetic run in fifty ended in another state."}, "notes": ["The moments are spins alone, and a site's is that within a sphere whose radius is about 0.4 of its atom's shortest bond.", "A label such as Zr1 counts that element's sites, in the structure's order.", "The values with spin–orbit coupling rest on a further run, with no atom moved and the spins started along c. All the others leave it out."], "caution": "Some of these results are doubtful; see the notes after them.", "structure": {"cell": {"a": 6.181, "b": 8.828, "c": 15.319}, "sites": [["Zr", "8f", 0.25, 0.25, 0.25], ["Zr", "8g", 0.2441, 0, 0], ["Au", "8i", 0, 0, 0.1672], ["Zn", "8i", 0, 0, 0.3372], ["Zn", "16m", 0, 0.2451, 0.4186]], "relaxed_in": "r²SCAN", "starting_structure": "a calculated one from the Alexandria database"}, "values": {"magnetic_order": "antiferromagnetic", "kind_of_order_is_decided_in_this_method": true, "net_moment_μB_per_formula_unit": 0.0, "site_moments_μB": {"Zr1": [0.25, -0.25], "Zr2": [0.25, -0.25], "Au": [0.03, -0.03]}, "with_spin_orbit": {"sizes_of_spin_moments_μB": {"Zr": 0.25}}, "without_it_on_the_same_k_points": {"sizes_of_spin_moments_μB": {"Zr": 0.25}}, "list_of_orders": [{"order": "spins opposed in none of the Zr1–Zr1 pairs at 3.13 Å, all at 4.39 Å and half of the Zr1–Zr2 pairs at 4.40 Å", "energy_meV_per_magnetic_atom": -1.8}, {"order": "spins opposed in none of the Zr1–Zr1 pairs at 3.13 Å, none at 4.39 Å and all of the Zr1–Zr2 pairs at 4.40 Å", "energy_meV_per_magnetic_atom": 0}, {"order": "spins opposed in none of the Zr1–Zr1 pairs at 3.13 Å, none at 4.39 Å and half of the Zr1–Zr2 pairs at 4.40 Å", "energy_meV_per_magnetic_atom": 2.4}, {"order": "the ground state's order (spins opposed in half of the Zr1–Zr1 pairs at 3.13 Å, half at 4.39 Å and 1/4 of the Zr1–Zr2 pairs at 4.40 Å)", "energy_meV_per_magnetic_atom": 2.4}]}, "ground_state": {"method": "r²SCAN", "program": "dft", "energy_above_hull_meV_per_atom": 37}, "notes_on_the_results": {"notes": ["By their coarse meshes of k-points, the list's energies can be several meV off.", "Spins are parallel out to 3.02 Å, and opposed in half of the Zr1–Zr1 pairs at 3.09 Å and in all of the Zr2–Zr2 pairs at 3.16 Å. The spins form (111) layers 2.4 Å apart, two up and two down. DFT often gives a metal weak moments that the real one lacks, so this one's may not be real.", "This is the lowest state found from 17 collinear starts. The list's distances and energies, per Zr, are from rougher runs with fewer k-points, on the structure relaxed from parallel spins. With the two compared states relaxed and with the full k-points, this state lies 3.2 meV per Zr below the state that parallel spins led to. The order that is lowest in the list ends 1.9 meV per Zr above this one. Some spins of a parallel start turned over by themselves, so there is no relaxed parallel state to compare with. The list leaves out further states, from +5.1 up.", "In its magnetic order, a distortion shifts atoms by up to 0.02 Å, which is averaged out in the structure that is given."]}}